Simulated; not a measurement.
{"material": "amorphous As₄₈Si₈Se₂₆Te₁₈", "nominal_atomic_percent": {"As": 48.0, "Se": 26.0, "Si": 8.0, "Te": 18.0}, "how_its_cells_were_made": "A learned potential (a NEP) cooled 6 melts of about 100 atoms (starting temperature 1200 K) at 0.7 K/ps, under 0.3 GPa, and another, PET-MAD, annealed them. VASP, in r²SCAN+rVV10 without spin, then relaxed each glass's atoms and volume at 0 K. The melts were cooled under a load, which was chosen to bring six trial glasses near their measured densities. So fast a quench leaves more disorder than a real glass has, and the composition may really crystallise or unmix.", "cell": "Number 3 of 6. One cell's values scatter about the glass's.", "atoms_in_the_cell": {"As": 48, "Se": 26, "Si": 8, "Te": 18}, "structure": {"method": "A learned potential's quench, last relaxed in r²SCAN+rVV10 by our DFT code.", "cubic_cell_side_angstrom": 14.289, "positions_angstrom": {"As": [[10.07, 7.9, 11.83], [9.5, 2.21, 3.71], [11.02, 5.93, 10.58], [8.75, 6.37, 13.28], [10.22, 4.53, 12.45], [1.26, 11.13, 6.65], [10.91, 13.8, 11.34], [5.72, 8.65, 7.73], [8.42, 9.43, 2.54], [4.41, 6.15, 11.45], [0.28, 13.38, 1.71], [1.7, 9.05, 7.98], [6.32, 9.13, 3.87], [8.96, 9.54, 6.4], [13.37, 2.23, 14.23], [10.1, 10.77, 13.21], [6.36, 6.87, 2.75], [4.58, 9.55, 1.07], [12.29, 12.98, 8.06], [2.21, 10.87, 11.6], [10.02, 13.45, 9.03], [4.32, 11.77, 9.13], [3.28, 9.46, 9.88], [5.8, 3.13, 10.84], [5.05, 13.74, 6.78], [3.55, 3.57, 8.98], [7.46, 7.86, 9.32], [9.73, 11.09, 9.75], [11.22, 4.59, 1.36], [13.36, 5.72, 1.84], [10.18, 6.85, 1.02], [1.72, 3.59, 11.96], [11.75, 10.63, 1.86], [9.38, 11.52, 3.45], [2.3, 4.3, 14.27], [11.63, 11.4, 11.38], [8.39, 3.17, 11.48], [11.13, 4.07, 3.84], [0.27, 5.74, 13.91], [2.28, 7.29, 11.53], [6.29, 1.54, 7.36], [12.99, 6.29, 6.61], [13.6, 3.94, 12.49], [7.2, 7.93, 5.86], [12.12, 14.03, 5.81], [11.82, 7.31, 13.52], [1.24, 2.45, 1.19], [2.79, 0.55, 7.26]], "Se": [[1.02, 4.39, 4.78], [3.64, 6.63, 5.65], [6.14, 11.08, 0.5], [14.26, 12.8, 13.64], [4.63, 3.29, 6.86], [12.76, 2.31, 3.56], [3.37, 11.09, 5.46], [13.8, 11.37, 2.86], [5.21, 14.06, 4.39], [11.69, 11.69, 6.14], [0.06, 8.05, 5.23], [8.78, 13.24, 1.79], [2.41, 7.01, 2.42], [10.21, 5.4, 6.86], [7.39, 4.2, 0.91], [7.3, 5.45, 9.15], [13.01, 0.58, 10.76], [2.0, 1.16, 11.95], [3.75, 5.96, 9.11], [6.61, 10.78, 8.39], [6.08, 1.08, 1.69], [4.97, 2.26, 12.92], [5.53, 7.34, 0.56], [8.57, 1.28, 13.0], [4.1, 3.8, 3.09], [9.48, 2.69, 9.41]], "Si": [[6.23, 3.19, 2.63], [9.53, 5.0, 8.93], [1.62, 6.6, 4.53], [14.21, 0.64, 12.71], [4.24, 6.09, 3.48], [3.21, 12.99, 4.13], [0.05, 3.79, 2.78], [6.85, 2.22, 14.17]], "Te": [[14.17, 5.56, 8.87], [10.23, 8.57, 4.27], [2.84, 12.68, 1.65], [13.88, 9.45, 9.44], [10.94, 12.92, 0.49], [6.11, 8.24, 11.49], [9.87, 1.1, 6.09], [0.91, 3.11, 8.42], [1.57, 12.93, 8.59], [5.77, 0.74, 9.81], [1.51, 0.34, 4.99], [8.03, 11.48, 11.76], [7.78, 11.75, 5.54], [13.13, 9.41, 14.25], [2.42, 8.99, 13.53], [7.5, 3.55, 4.74], [4.44, 12.26, 11.67], [11.8, 8.21, 7.96]]}}, "density": {"method": "The volume that VASP's r²SCAN+rVV10 gave after the learned potential's quench.", "known_error": "It was about 4% under the measured density in 32 chalcogenide glasses and films.", "g_per_cm3": 4.65}, "thermal_conductivity": {"method": "Calculated by the harmonic theory of Allen and Feldman, in r²SCAN+rVV10 without spin, by our plane-wave PAW DFT code. That relaxed the cell's atoms again at its volume, to 0.003 eV/Å, and found its force constants by perturbation theory, at 300 eV and Γ. They were interpolated to 4×4×4 wavevectors. The long-ranged forces of the Born charges are left out in this cell, and the levels there are smeared by 0.05 eV. A mode's diffusivity sums its couplings to the others by the heat flux, and we gave that sum's delta function a Gaussian's standard deviation of 0.4 meV, which is four spacings of the lower half of the modes. The modes have Bose–Einstein statistics, and the structure is frozen at every temperature. Anharmonicity, the long free paths of sound waves, any electrons' heat and a film's interfaces are left out.", "known_error": "It usually reads low, and it failed its check on changes. For about 35 chalcogenide glasses and films at room temperature, it gave a median of about 0.75 of the measured value, and 0.6 to 1.15 for eight in ten. Most bulk selenides read about 0.7, as did Ge₂Sb₂Te₅, the best-measured film, while one laboratory's films and two Te-rich glasses mostly read high. It followed the changes among bulk Ge–Ga–Se glasses, but among like tellurides it did worse than assuming none. Other temperatures are unchecked, and many such glasses soften or crystallise below 600 K.", "at_300_k_w_per_m_k": 0.132, "along_x_y_and_z_at_300_k_w_per_m_k": [0.123, 0.117, 0.156], "by_temperature_w_per_m_k": {"100 K": 0.122, "150 K": 0.128, "200 K": 0.13, "250 K": 0.131, "300 K": 0.132, "400 K": 0.133, "500 K": 0.133, "600 K": 0.133}, "notes_on_the_results": {"cautions": ["Its response to a field was very uneven, or off by over 10% by the program's estimate, so it was run again without the field."]}}, "run_times": ["r²SCAN+rVV10 relaxation, perturbation theory with a field and Allen–Feldman sums in our DFT code (100 atoms): 1,062 s on 16 vCPUs (AMD EPYC).", "r²SCAN+rVV10 relaxation, perturbation theory and Allen–Feldman sums in our DFT code (100 atoms): 877 s on 16 vCPUs (AMD EPYC)."]}